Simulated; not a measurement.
{"formula": "RbMgInBi2", "space_group": "I-4m2", "property": "relaxed structure and formation energy", "method": {"name": "r²SCAN+rVV10", "program": "our DFT code"}, "notes": ["A learned potential took the relaxation's first steps, and DFT finished it. No distortion of lower symmetry was looked for, except any that an order of spins or orbitals brings, so the crystal may be unstable against one.", "The values with spin–orbit coupling rest on a further run, with no atom moved. All the others leave it out. In our tests on six compounds, our DFT code and VASP differed by 0.01 eV per atom on average in the coupling's effect on the formation energy.", "The hull is built from a list of measured and predicted phases of these elements, in the same method. Most of those were relaxed by a learned potential and then loosely by DFT, which in a few left the potential's cell as it was.", "Without spin–orbit coupling, which lowers free atoms of Tl, Pb, Bi and Po, the cohesive energy is too high.", "The formation energy is relative to bcc Rb, hcp Mg, fcc In and rhombohedral Bi.", "Our list of phases has no other structure of this formula, so none was compared."], "caution": "Some of these results are doubtful; see the notes after them.", "structure": {"cell": {"a": 4.681, "c": 15.616}, "sites": [["Rb", "2a", 0, 0, 0], ["Mg", "2c", 0, 0.5, 0.25], ["In", "2d", 0, 0.5, 0.75], ["Bi", "4e", 0, 0, 0.3693]], "relaxed_in": "r²SCAN+rVV10", "before_relaxation": {"source": "a calculated one from the Alexandria database", "space_group": "I-4m2", "cell": {"a": 4.78, "c": 15.759}, "sites": [["Rb", "2a", 0, 0, 0], ["Mg", "2c", 0, 0.5, 0.25], ["In", "2d", 0, 0.5, 0.75], ["Bi", "4e", 0, 0, 0.3696]]}}, "values": {"formation_energy_eV_per_atom": -0.433, "energy_above_hull_meV_per_atom": 0, "cohesive_energy_eV_per_atom": 2.51, "band_gap_eV": 0.0, "states_at_fermi_level_per_eV_per_atom": 0.007, "unenhanced_sommerfeld_coefficient_mJ_per_K2_per_mol_of_atoms": 0.016, "density_g_per_cm3": 6.24, "volume_Å3_per_atom": 34.21, "magnetic_order": "none", "formation_energy_with_spin_orbit_eV_per_atom": -0.418, "band_gap_with_spin_orbit_eV": 0.0, "states_at_fermi_level_with_spin_orbit_per_eV_per_atom": 0.03, "dimensions_of_bonding": 3, "is_polar": false, "nearest_neighbours_Å": {"In–Bi": 2.99, "Mg–Bi": 2.99, "Rb–Bi": 3.89}, "neighbours": {"Rb": "8 Bi at 3.89 Å [cube]", "Mg": "4 Bi at 2.99 Å and 4 In at 3.31 Å", "In": "4 Bi at 2.99 Å and 4 Mg at 3.31 Å", "Bi": "2 Mg at 2.99 Å, 2 In at 2.99 Å and 4 Rb at 3.89 Å"}, "lowest_mixture_of_other_formulas": [{"formula": "RbIn2Bi2", "space_group": "I4/mmm", "share_of_atoms": 0.5, "formation_energy_eV_per_atom": -0.284, "structure_is_from": "Alexandria"}, {"formula": "RbMg4Bi3", "space_group": "P4/mmm", "share_of_atoms": 0.267, "formation_energy_eV_per_atom": -0.465, "structure_is_from": "OQMD"}, {"formula": "RbMgBi", "space_group": "P4/nmm", "share_of_atoms": 0.2, "formation_energy_eV_per_atom": -0.618, "structure_is_by_analogy": true}, {"formula": "Bi", "share_of_atoms": 0.033}], "energy_above_that_mixture_meV_per_atom": -44}, "notes_on_the_results": {"notes": ["The states at the Fermi level are averaged over about 0.1 eV. The mesh of k-points doesn't resolve so few, so they and the Sommerfeld coefficient are only rough.", "The relaxed crystal is itself among the listed phases, one from Alexandria.", "No moments survive from a start with parallel spins.", "Any gap is under 0.05 eV, as the valence and conduction bands touch or nearly do.", "With spin–orbit coupling any gap is at most 0.05 eV.", "Its bands, in r²SCAN+rVV10, touch or overlap only slightly, and that functional can close a real gap."], "on_the_method": {"known_error": "On compounds with a large volume per atom in our tests, it missed measured formation enthalpies by 0.06 eV per atom and volumes by 1.7% on average. Its competing phases and elements may have used any of our builds. Put on one zero, their energies agreed within 0.13 meV per atom in nine of ten, but about one magnetic run in fifty ended in another state."}}, "run_times": {"relaxation_and_ground_state": ["The learned potential PET-MAD, first guess at the structure, which DFT may not use (5 atoms): 14 s on 4 vCPUs (AMD EPYC).", "Our DFT code, r²SCAN+rVV10 single point, 4 runs (5 atoms): from 11 s (243 k-points, light settings) to 20 s (512 k-points) on 4 vCPUs (Intel Xeon), summing to 62 s.", "Our DFT code, r²SCAN+rVV10 relaxation (5 atoms, 243 k-points, 7 steps): 25 s on 4 vCPUs (Intel Xeon).", "Our DFT code, r²SCAN+rVV10 single point with band energies, 3 runs (5 atoms, 288 k-points): from 14 s (bands at 10 k-points) to 31 s (bands at 129 k-points) on 4 vCPUs (Intel Xeon), summing to 62 s.", "Our DFT code, r²SCAN+rVV10 single point with band energies (5 atoms, 288 k-points, bands at 389 k-points): 6 s on 16 vCPUs (AMD EPYC).", "Our DFT code, r²SCAN+rVV10 single point with density of states (5 atoms, 147 k-points, 1,176-point k-mesh for the density of states): 41 s on 4 vCPUs (Intel Xeon).", "Our DFT code, r²SCAN+rVV10+SOC single point with density of states (5 atoms, 147 k-points, 1,176-point k-mesh for the density of states): 64 s on 16 vCPUs (AMD EPYC).", "Our DFT code, r²SCAN+rVV10+SOC single point with band energies (5 atoms, 147 k-points, bands at 9 k-points): 10 s on 16 vCPUs (Intel Xeon).", "Together these used 35 vCPU-minutes."]}}